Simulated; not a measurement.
{"series": "Guests put into the same voids of amorphous TiB₂, in which only the guest changes", "guest": "Pd", "host": "amorphous TiB₂", "what": "One extra Pd atom, put in turn into each cell's roomiest void and the roomiest that lies 4.5 Å or more from that, and the lowest way that was found out of the place in which it comes to rest. That can be the site of a host atom, which it has pushed away. These are single hops, often uphill or with neighbours moving too, and not a path across the film.", "method": "Plane-wave PAW DFT in our DFT code, in neutral cells at the host's own lattice, with a Gaussian smearing of 0.1 eV and no vibrational terms. r²SCAN relaxed the atoms to about 0.025 eV/Å, and ran climbing-image elastic bands to 0.06, at the one k-point (¼, ¼, ¼) and without the program's default test that a top has only one unstable direction. Its energies are single points with a search for lower electronic states, on a shifted 2×2×2 mesh, with a smooth cutoff centred on 510 eV, and are extrapolated to no smearing. PBEsol and RPBE have the same structures, scaled to the host's volume in that functional, with no relaxation or search of their own, so a very low barrier can come out negative. They start from r²SCAN's state, or for a foreign guest from V to Ni afresh, with a moment on it.", "search": "The learned potential PET-MAD-S 1.6 let the guest fall, up to six times, to any lower state that it found within 2 Å or behind a barrier under 0.3 eV. It then pulled it in up to 16 directions until it rested in a well 2 Å or more away, and relaxed up to six of those paths. r²SCAN ran up to four of the lowest. From r²SCAN's start, another learned potential then made bands to up to 32 points around the guest, and r²SCAN ran up to three of the lowest. Where r²SCAN met a lower start, both searches proposed again from there, for up to six rounds in all. r²SCAN's lowest band from the last start that moves the guest 1.8 Å or more is given, with any that ends in a well preferred. In 3 of the voids a like guest's result pointed to a much lower path or site, so its path, or its whole structure with this guest in its place, was tried too, with more rounds from any lower start. ", "definitions": "The solution energy is the cell's with the guest, less the host's and that of an atom of the guest's element. Where the host relaxed to a lower state once the guest was taken out, that state is the reference (host_settled_by_eV). The barrier is the path's top over its start, and the top over the element is the sum of those two. Any settling of the glass along the path counts in its top and end. Where the guest's resting place includes the chief moves of a still lower state, which the same cell reached once a guest was taken out in another run, that one is the reference (host_settled_in_another_run_by_eV). An element's reference is its crystal, relaxed in each functional: face-centred cubic Pd (μB an atom: 0.4 in r²SCAN, 0.2 in PBEsol, 0.4 in RPBE, though the real metal is no magnet). A rate is (kT/h) exp(−barrier/kT), with that prefactor assumed, for a guest that is already at the start. It ignores the hop back, and so is no rate of diffusion. Neighbours lie within 0.45 Å of the sum of the two covalent radii. Charges and volumes are Bader's, and are null where the program warned of unstable basins at or beside the guest, and for Be, whose charges proved erratic. Moments are Hirshfeld's, and in a host that is otherwise no magnet a small one on the cell alone may be an artefact. atoms_near lists those within 3.6 Å of the guest, by their x, y and z from it in Å. band is at the one k-point, and gives each image's distance of the guest from its start in Å, and its energy in eV. Of the other bands, an unfinished one was usually stopped as too high, so its top is no saddle, and one to no well ends under 0.05 eV below its top. band's_warnings are the program's own codes. estimated_change_at_a_relaxed_volume_eV comes from the pressures and the bulk modulus, and isn't included in any value.", "lab_check": "This missed its check. It rests on three loose measurements of Cu's activation energy, with a mark of 25% on average. The last probably includes the energy of solution, and our mean top over the element is 58% under it. We found no value that we could use for amorphous Ta–N, Ta–Si–N, Ti–Si–N, W–N or a carbide. In 32 scored cases in metallic glasses the same barrier was on average 53% off, and too low in all. So these single hops' barriers and rates shouldn't be taken for those of long-range diffusion. No solution energy was checked.", "known_errors": "Sites differ, so in nitrides and carbides a case's mean solution energy has a standard error of about 0.24 eV (34% of its typical size), and its mean barrier one of 0.23 eV (18%). In other hosts those are 0.16 eV (26%) and 0.18 eV (16%). A missed path leaves a barrier too high, and a missed site leaves a solution energy too high and usually its barrier too low. A settling of the glass that no run exposed counts as binding, and leaves a solution energy too low. The later rounds of the search lowered the first round's top by over 0.1 eV in 161 of 791 voids. In 5% of hops the motion across the top is chiefly the host's, so the barrier of the guest's own step may differ. In 15 cases, a search twice as hard from another seed moved 90 solution energies by a mean of 0.24 eV (31% of their mean size): 22 down and 14 up by over 0.1 eV, and at worst by 2.0. It moved 88 barriers by a mean of 0.29 eV (22% of their mean size): 22 down and 24 up by over 0.1 eV, and at worst by 2.5. It moved those 15 cases' mean barriers by a mean of 0.16 eV (12% of their mean size). Going from the one k-point to the mesh moved 1309 barriers of voids and vacancies by a mean of 0.05 eV (5% of their mean size), and a 3×3×3 mesh then moved 16 voids' barriers by a mean of 0.02 eV (1% of their mean size). VASP's r²SCAN, on the same structures, differed from 23 barriers by a mean of 0.005 eV (0.5% of their mean size). The test of a top's order left 13 voids' barriers unchanged, 12 of them in metallic glasses. Three more, in trial cells of nitrides, gave no comparison, as the repeat found a lower start. No larger cell was tried.", "the_host": {"cells": "3 periodic cells with no surface, chosen from four or five for a low energy and no strong Bragg peak, though so small a cell can be partly ordered or demixed. Learned potentials quenched them from the melt (NEP89, under 1 GPa, at about 100 and 500 K/ps). The learned PET-MAD-S 1.6 annealed each briefly and kept whichever of 450 or more local disturbances, swaps of unlike atoms among them, lowered it, and r²SCAN relaxed it to about zero stress. Such a glass can still settle further, and a deposited film can be more porous, less pure or crystalline.", "atoms_in_a_cell": {"B": 80, "Ti": 40}, "in_r²SCAN_without_spin": {"density_g_cm3": 4.17, "one_cell's_rough_bulk_modulus_GPa": 210, "states_at_the_Fermi_level_per_eV_and_atom": 0.28, "mean_Bader_charges_e": {"B": -0.72, "Ti": 1.43}}}, "over_the_voids": {"barrier_eV": {"count": 6, "mean": {"r²SCAN": 1.43, "PBEsol": 1.52, "RPBE": 1.36}, "r²SCAN's_range": [0.66, 3.64], "r²SCAN's_standard_error": 0.46, "methods'_agreement_beyond_0.05_eV": {"on_each_member's_sign": {"agree": 6, "disagree": 0}, "on_each_pair's_order": {"agree": 14, "disagree": 1}}}}, "voids": [{"cell": 1, "took_the_site_of_a_host_atom": "B", "doubts": ["Some of these results are doubtful; see the notes after them."], "solution_energy_eV": {"r²SCAN": -0.88, "PBEsol": -1.22, "RPBE": -0.88}, "barrier_eV": {"r²SCAN": 1.22, "PBEsol": 1.4, "RPBE": 1.16}, "top_over_the_element_eV": {"r²SCAN": 0.34, "PBEsol": 0.18, "RPBE": 0.29}, "end_over_start_eV": {"r²SCAN": 1.04, "PBEsol": 1.28, "RPBE": 0.99}, "log10_of_the_hop's_rate_per_s": {"100 °C": {"r²SCAN": -3.6, "PBEsol": -6.1, "RPBE": -2.8, "spread": 3.3}, "400 °C": {"r²SCAN": 4.0, "PBEsol": 2.6, "RPBE": 4.4, "spread": 1.8}}, "host_settled_by_eV": {"r²SCAN": 1.93}, "in_r²SCAN": {"start's_distance_from_the_void_Å": 0.9, "at_the_start": {"neighbours": {"B": {"count": 9, "shortest_Å": 2.1, "mean_Å": 2.3}, "Ti": {"count": 7, "shortest_Å": 2.82, "mean_Å": 3.01}}, "charge_e": -0.32, "volume_Å³": 14.4, "moment_μB": 0.0, "atoms_near": "B 1.10 1.55 0.89; B -0.40 -2.00 -0.74; B 0.68 -0.85 -1.93; B -0.63 2.10 0.43; B -1.90 -1.26 0.06; B -1.62 -0.41 1.64; B -1.14 1.58 -1.36; B 0.24 0.84 -2.28; B 2.32 -0.02 0.93; Ti 1.91 -2.05 -0.32; Ti 0.36 0.28 2.80; Ti -0.68 -2.49 1.51; Ti -2.83 0.95 0.22; Ti -1.77 -0.72 -2.35; Ti 2.55 0.65 -1.74; Ti 0.79 2.91 -1.08; B -1.52 2.23 1.88; B 2.41 1.42 1.98"}, "host_atoms_displaced_over_1_Å_at_the_start": {"B": 4, "Ti": 1}, "rise_in_the_cell's_pressure_on_insertion_GPa": 1.84, "estimated_change_at_a_relaxed_volume_eV": {"solution_energy": -0.01, "barrier": -0.04}, "at_the_top": {"neighbours": {"B": {"count": 5, "shortest_Å": 2.1, "mean_Å": 2.37}, "Ti": {"count": 5, "shortest_Å": 2.38, "mean_Å": 2.74}}, "charge_e": -0.65, "volume_Å³": 17.2, "moment_μB": 0.0, "atoms_near": "B -0.44 2.05 0.01; B 1.63 0.28 1.37; Ti 0.64 -1.94 -1.22; B 0.87 1.87 1.19; Ti -1.18 0.65 2.24; B -1.69 -1.38 -1.44; B -0.65 -0.37 -2.52; B 2.54 -0.18 -0.96; Ti 0.98 -1.89 1.79; Ti -2.03 -1.98 0.75; Ti 1.20 1.08 -2.54; B 0.99 3.01 -0.12; B -3.08 0.05 0.84; B 3.03 -0.72 0.77; B -2.06 2.48 -0.43; B -1.01 -1.64 2.67; B -3.18 -0.70 -0.72; B -1.14 1.27 -3.02; B 1.86 1.48 2.63; B 0.84 -1.12 -3.30"}, "moving_most_across_the_top": "B, 2.1 Å from the guest", "at_the_end": {"neighbours": {"B": {"count": 5, "shortest_Å": 2.08, "mean_Å": 2.25}, "Ti": {"count": 5, "shortest_Å": 2.49, "mean_Å": 2.8}}, "charge_e": -0.8, "volume_Å³": 18.1, "moment_μB": 0.0}, "jump_Å": 2.35, "neighbours_left_behind": 11, "other_atoms_that_moved_over_1_Å": ["B 1.9"], "band": [[0.0, 0.0], [0.6, 0.54], [1.3, 0.97], [1.7, 1.22], [2.1, 0.35], [2.1, 0.93], [2.4, 0.98]], "band's_warnings": ["neb_end_point"], "other_bands'_tops_eV": ["1.22", "1.22", "1.76", "3.73 (unfinished)"], "moved_with_spin": false, "rise_in_the_cell's_pressure_from_start_to_top_GPa": 0.92}, "notes_on_the_results": {"doubts": ["The host settled by 1.9 eV around this guest, so its cell is no longer quite the one that other guests met."]}}, {"cell": 1, "barrier_eV": {"r²SCAN": 0.66, "PBEsol": 0.73, "RPBE": 0.56}, "end_over_start_eV": {"r²SCAN": 0.46, "PBEsol": 0.55, "RPBE": 0.41}, "log10_of_the_hop's_rate_per_s": {"100 °C": {"r²SCAN": 3.9, "PBEsol": 3.0, "RPBE": 5.3, "spread": 2.3}, "400 °C": {"r²SCAN": 8.2, "PBEsol": 7.7, "RPBE": 8.9, "spread": 1.2}}, "in_r²SCAN": {"start's_distance_from_the_void_Å": 0.8, "at_the_start": {"neighbours": {"B": {"count": 6, "shortest_Å": 2.1, "mean_Å": 2.37}, "Ti": {"count": 6, "shortest_Å": 2.67, "mean_Å": 2.88}}, "charge_e": -0.6, "volume_Å³": 17.7, "moment_μB": 0.0, "atoms_near": "B -1.31 1.13 1.18; B 0.99 -1.94 -0.73; B 1.98 -0.59 -1.04; B -0.55 -2.29 -0.10; B 0.10 0.93 2.38; B 1.96 1.07 -1.32; Ti 1.36 -1.66 1.59; Ti -1.46 -0.86 2.24; Ti 2.09 1.56 1.13; Ti 0.31 2.64 -1.14; Ti -0.24 0.29 -2.88; B -0.63 2.64 1.19; B -2.03 -2.00 -1.11; B 1.39 -1.58 -2.35; Ti -3.04 -0.01 -0.91; B -2.89 0.86 1.58; B -1.54 1.96 -2.40; B -0.68 -3.15 1.31"}, "host_atoms_displaced_over_1_Å_at_the_start": {"B": 3}, "estimated_change_at_a_relaxed_volume_eV": {"barrier": -0.16}, "at_the_top": {"neighbours": {"B": {"count": 7, "shortest_Å": 2.22, "mean_Å": 2.33}, "Ti": {"count": 5, "shortest_Å": 2.73, "mean_Å": 2.88}}, "charge_e": -0.36, "volume_Å³": 18.0, "moment_μB": 0.0, "atoms_near": "B -2.15 -0.51 -0.21; B 1.28 -0.86 1.60; B -1.75 -0.31 1.35; B 1.24 1.16 1.56; B 1.33 1.94 -0.01; B -0.19 2.36 -0.60; B -1.54 1.47 1.32; Ti 0.95 1.29 -2.21; Ti -0.66 -2.31 1.43; Ti 2.79 0.08 0.11; Ti -2.08 1.37 -1.59; Ti -0.58 0.54 3.04; B -1.68 2.79 0.28; B 0.64 -1.44 3.12; B 2.64 -0.34 -2.36; Ti -0.02 3.23 1.52; Ti -2.48 -1.53 -2.12"}, "moving_most_across_the_top": "B, 2.5 Å from the guest", "at_the_end": {"neighbours": {"B": {"count": 6, "shortest_Å": 2.21, "mean_Å": 2.28}, "Ti": {"count": 5, "shortest_Å": 2.75, "mean_Å": 2.87}}, "charge_e": -0.36, "volume_Å³": 18.1, "moment_μB": 0.0}, "jump_Å": 1.97, "neighbours_left_behind": 7, "other_atoms_that_moved_over_1_Å": ["B 2.4", "B 1.7", "B 1.3"], "band": [[0.0, 0.0], [0.1, 0.16], [0.2, 0.42], [0.4, 0.35], [0.4, 0.56], [0.3, 0.04], [0.2, 0.0], [1.0, 0.27], [1.7, 0.44], [1.9, 0.71], [2.0, 0.45]], "band's_warnings": ["neb_end_point"], "other_bands'_tops_eV": ["1.47", "3.15 (unfinished)", "3.46 (unfinished)", "3.58 (unfinished)"], "moved_with_spin": false, "rise_in_the_cell's_pressure_from_start_to_top_GPa": 1.49}}, {"cell": 2, "doubts": ["Some of these results are doubtful; see the notes after them."], "solution_energy_eV": {"r²SCAN": 0.13, "PBEsol": -0.18, "RPBE": 0.12}, "barrier_eV": {"r²SCAN": 0.7, "PBEsol": 0.6, "RPBE": 0.69}, "top_over_the_element_eV": {"r²SCAN": 0.83, "PBEsol": 0.43}, "end_over_start_eV": {"r²SCAN": 0.04, "PBEsol": 0.1, "RPBE": 0.04}, "log10_of_the_hop's_rate_per_s": {"100 °C": {"r²SCAN": 3.4, "PBEsol": 4.7, "RPBE": 3.6, "spread": 1.3}, "400 °C": {"r²SCAN": 7.9, "PBEsol": 8.6, "RPBE": 8.0, "spread": 0.7}}, "host_settled_by_eV": {"r²SCAN": 0.52}, "in_r²SCAN": {"start's_distance_from_the_void_Å": 1.1, "at_the_start": {"neighbours": {"B": {"count": 6, "shortest_Å": 2.14, "mean_Å": 2.22}, "Ti": {"count": 6, "shortest_Å": 2.43, "mean_Å": 2.88}}, "charge_e": -0.52, "volume_Å³": 16.0, "moment_μB": 0.0, "atoms_near": "B -0.19 -0.86 1.95; B 1.60 1.22 0.79; B 1.37 -0.87 -1.45; B 2.17 -0.22 0.05; B -1.71 -0.40 1.38; B 0.34 2.37 0.13; Ti -2.13 0.80 -0.85; Ti 0.66 -2.40 0.45; Ti -0.13 1.48 2.34; Ti 2.05 1.66 -1.49; Ti -1.15 -1.77 -2.42; B 0.02 2.85 -1.48; B -2.45 1.40 1.67; B 0.88 -0.92 -3.04; Ti 2.15 -0.54 2.47; B -0.94 1.98 -2.61; B 3.12 -0.59 -1.26; B 0.42 -2.27 2.65; B -1.58 0.50 -3.15"}, "host_atoms_displaced_over_1_Å_at_the_start": {"B": 1}, "rise_in_the_cell's_pressure_on_insertion_GPa": 2.1, "estimated_change_at_a_relaxed_volume_eV": {"solution_energy": 0.0, "barrier": 0.01}, "at_the_top": {"neighbours": {"B": {"count": 5, "shortest_Å": 2.15, "mean_Å": 2.38}, "Ti": {"count": 4, "shortest_Å": 2.47, "mean_Å": 2.66}}, "charge_e": -0.36, "volume_Å³": 16.6, "moment_μB": 0.0, "atoms_near": "B 0.73 -1.64 -1.17; B 1.91 -1.23 -0.06; B 1.96 -0.14 1.23; Ti -2.30 0.78 0.48; B 1.26 1.20 1.92; B -1.71 0.48 -1.89; Ti 1.93 1.81 -0.32; B -1.12 2.01 -1.39; B 0.11 2.36 1.30; Ti 0.47 -2.23 1.52; Ti -1.60 -1.75 -1.38; B -0.16 2.94 -0.30; B 0.46 2.48 -1.88; B -0.33 -0.77 3.03; B -0.81 -0.48 -3.05; B 3.21 -0.17 0.03; B -1.86 -0.26 2.70; B 1.55 1.39 -2.57; B 0.84 0.02 -3.34"}, "moving_most_across_the_top": "B, 2.1 Å from the guest", "at_the_end": {"neighbours": {"B": {"count": 8, "shortest_Å": 2.13, "mean_Å": 2.26}, "Ti": {"count": 5, "shortest_Å": 2.63, "mean_Å": 2.85}}, "charge_e": -0.38, "volume_Å³": 15.7, "moment_μB": 0.0, "cell's_moment_μB": 0.3}, "jump_Å": 2.49, "neighbours_left_behind": 8, "other_atoms_that_moved_over_1_Å": ["B 1.3"], "band": [[0.0, 0.0], [0.1, 0.16], [0.5, 0.57], [1.1, 0.6], [1.2, 0.69], [1.2], [1.4, 0.77], [1.9, 0.66], [2.4, 0.25], [2.5, 0.16]], "other_bands'_tops_eV": ["0.81", "0.81", "3.35 (unfinished)"], "moved_with_spin": false, "rise_in_the_cell's_pressure_from_start_to_top_GPa": -0.47}, "notes_on_the_results": {"doubts": ["The host settled by 0.5 eV around this guest, so its cell is no longer quite the one that other guests met."]}}, {"cell": 2, "took_the_site_of_a_host_atom": "B", "doubts": ["Some of these results are doubtful; see the notes after them."], "solution_energy_eV": {"r²SCAN": -1.12, "PBEsol": -1.45, "RPBE": -1.08}, "barrier_eV": {"r²SCAN": 0.87, "PBEsol": 0.96, "RPBE": 0.87}, "top_over_the_element_eV": {"r²SCAN": -0.25, "PBEsol": -0.49, "RPBE": -0.22}, "end_over_start_eV": {"r²SCAN": 0.75, "PBEsol": 0.86, "RPBE": 0.74}, "log10_of_the_hop's_rate_per_s": {"100 °C": {"r²SCAN": 1.1, "PBEsol": 0.0, "RPBE": 1.2, "spread": 1.2}, "400 °C": {"r²SCAN": 6.6, "PBEsol": 6.0, "RPBE": 6.7, "spread": 0.7}}, "host_settled_by_eV": {"r²SCAN": 0.66}, "in_r²SCAN": {"start's_distance_from_the_void_Å": 3.0, "at_the_start": {"neighbours": {"B": {"count": 6, "shortest_Å": 2.17, "mean_Å": 2.37}, "Ti": {"count": 6, "shortest_Å": 2.7, "mean_Å": 2.93}}, "charge_e": -0.25, "volume_Å³": 16.6, "moment_μB": 0.0, "atoms_near": "B -1.45 -1.59 -0.28; B -0.09 -2.17 0.69; B 1.38 -0.22 -1.83; B 0.36 -1.12 2.05; B 2.42 0.10 -0.50; B -0.77 0.25 2.49; Ti 1.10 2.13 -1.24; Ti 0.16 -2.15 -1.68; B -0.22 1.79 2.24; Ti 1.87 0.63 2.16; B -0.34 2.78 0.86; Ti 2.25 -1.77 0.71; B -1.65 2.53 -0.21; B -1.27 1.99 -1.97; Ti -1.96 -1.53 1.83; Ti -2.97 0.10 -1.18; B 2.46 -1.52 -1.56; B 1.15 2.61 1.64; B 0.92 0.75 -3.16; B -2.10 -2.39 -1.54"}, "host_atoms_displaced_over_1_Å_at_the_start": {"B": 3}, "rise_in_the_cell's_pressure_on_insertion_GPa": 1.1, "estimated_change_at_a_relaxed_volume_eV": {"solution_energy": -0.05, "barrier": -0.08}, "at_the_top": {"neighbours": {"B": {"count": 6, "shortest_Å": 2.09, "mean_Å": 2.25}, "Ti": {"count": 4, "shortest_Å": 2.54, "mean_Å": 2.84}}, "charge_e": -0.48, "volume_Å³": 17.0, "moment_μB": 0.0, "atoms_near": "B -0.65 1.98 -0.19; B -0.38 0.92 -1.98; B 1.86 0.41 -1.17; B -0.75 -1.58 1.44; B 2.22 -0.38 0.42; B 0.68 -0.46 -2.26; Ti 0.93 -2.36 0.11; Ti -2.57 -0.01 0.66; Ti 1.74 2.03 0.66; B -1.41 -2.52 0.23; B -1.07 2.48 1.62; B 0.39 -2.23 -2.34; B 0.58 -2.16 2.40; B -0.95 -2.84 -1.46; B -2.22 2.46 0.36; Ti -1.99 -0.65 -2.72; B 2.95 0.52 1.81; Ti 0.87 2.93 -1.77; B -2.69 -2.12 -0.97"}, "moving_most_across_the_top": "B, 2.2 Å from the guest", "at_the_end": {"neighbours": {"B": {"count": 6, "shortest_Å": 2.05, "mean_Å": 2.26}, "Ti": {"count": 6, "shortest_Å": 2.61, "mean_Å": 2.99}}, "charge_e": -0.5, "volume_Å³": 17.3, "moment_μB": 0.0}, "jump_Å": 2.18, "neighbours_left_behind": 7, "other_atoms_that_moved_over_1_Å": [], "band": [[0.0, 0.0], [0.1, 0.07], [0.8, 0.14], [0.9, 0.4], [1.5, 0.8], [1.9, 0.85], [2.2, 0.69]], "other_bands'_tops_eV": ["1.82", "1.95", "2.44 (unfinished)", "2.90 (unfinished)", "3.12 (unfinished)"], "moved_with_spin": false, "rise_in_the_cell's_pressure_from_start_to_top_GPa": 0.97}, "notes_on_the_results": {"doubts": ["The host settled by 0.7 eV around this guest, so its cell is no longer quite the one that other guests met."]}}, {"cell": 3, "solution_energy_eV": {"r²SCAN": 0.69, "PBEsol": 0.76, "RPBE": 0.69}, "barrier_eV": {"r²SCAN": 1.45, "PBEsol": 1.5, "RPBE": 1.42}, "top_over_the_element_eV": {"r²SCAN": 2.14, "PBEsol": 2.27, "RPBE": 2.11}, "end_over_start_eV": {"r²SCAN": 0.87, "PBEsol": 0.77, "RPBE": 0.84}, "log10_of_the_hop's_rate_per_s": {"100 °C": {"r²SCAN": -6.7, "PBEsol": -7.4, "RPBE": -6.3, "spread": 1.1}, "400 °C": {"r²SCAN": 2.3, "PBEsol": 1.9, "RPBE": 2.5, "spread": 0.6}}, "in_r²SCAN": {"start's_distance_from_the_void_Å": 1.4, "at_the_start": {"neighbours": {"B": {"count": 5, "shortest_Å": 2.07, "mean_Å": 2.29}, "Ti": {"count": 7, "shortest_Å": 2.38, "mean_Å": 2.92}}, "charge_e": -0.53, "volume_Å³": 16.6, "moment_μB": 0.0, "atoms_near": "B -1.61 1.18 -0.58; B 1.61 -1.14 -0.73; B -0.18 1.55 -1.54; Ti 1.58 0.54 1.69; B -1.03 -1.44 1.71; B 1.80 -1.67 0.87; Ti -1.30 -0.65 -2.33; Ti -2.55 0.05 1.12; Ti 0.02 -2.82 -0.05; B 0.64 -1.90 2.10; B 0.87 -2.03 -2.08; B -2.12 -2.13 0.54; Ti -0.94 2.94 0.73; B -2.92 0.43 -1.23; Ti 2.01 2.31 -1.05; Ti 1.79 -0.08 -2.76; B -0.41 2.10 2.73; B 0.94 2.71 1.99; B -0.08 3.22 -1.34; B -0.04 1.46 -3.25"}, "host_atoms_displaced_over_1_Å_at_the_start": {"Ti": 1}, "rise_in_the_cell's_pressure_on_insertion_GPa": 3.62, "estimated_change_at_a_relaxed_volume_eV": {"solution_energy": -0.22, "barrier": -0.11}, "at_the_top": {"neighbours": {"B": {"count": 5, "shortest_Å": 1.96, "mean_Å": 2.22}, "Ti": {"count": 5, "shortest_Å": 2.38, "mean_Å": 2.7}}, "charge_e": null, "moment_μB": 0.0, "atoms_near": "B -0.48 1.87 0.36; B 1.48 -1.22 0.57; B -1.84 1.13 0.82; B 0.73 -2.06 -0.84; Ti -1.93 -1.02 -0.95; B 0.00 1.46 -2.00; Ti 1.85 -0.23 -1.69; Ti 0.92 0.36 2.58; Ti 1.70 2.26 -0.11; Ti -0.19 -2.79 1.14; B -0.05 0.20 -3.14; B -3.18 0.47 0.10; B 1.64 -1.79 2.15; B -0.33 3.36 -0.03; B -1.10 -3.07 -1.17; Ti -2.31 2.42 -0.97; Ti 3.51 -0.05 0.51; B -1.26 -1.50 2.96"}, "moving_most_across_the_top": "B, 2.0 Å from the guest", "at_the_end": {"neighbours": {"B": {"count": 6, "shortest_Å": 2.06, "mean_Å": 2.28}, "Ti": {"count": 7, "shortest_Å": 2.35, "mean_Å": 2.9}}, "charge_e": -0.65, "volume_Å³": 16.2, "moment_μB": 0.0}, "jump_Å": 2.04, "neighbours_left_behind": 5, "other_atoms_that_moved_over_1_Å": ["Ti 1.3"], "band": [[0.0, 0.0], [0.5, 0.19], [0.9, 0.95], [1.2, 1.54], [1.6, 1.39], [1.9, 1.01], [2.0, 0.88]], "other_bands'_tops_eV": ["1.54", "1.86 (unfinished)", "1.89 (unfinished)", "1.95 (unfinished)"], "moved_with_spin": false, "rise_in_the_cell's_pressure_from_start_to_top_GPa": 0.85}}, {"cell": 3, "took_the_site_of_a_host_atom": "B", "solution_energy_eV": {"r²SCAN": 0.46, "PBEsol": 0.09, "RPBE": 0.37}, "barrier_eV": {"r²SCAN": 3.64, "PBEsol": 3.94, "RPBE": 3.48}, "top_over_the_element_eV": {"r²SCAN": 4.1, "PBEsol": 4.03, "RPBE": 3.84}, "end_over_start_eV": {"r²SCAN": 2.16, "PBEsol": 2.56, "RPBE": 2.14}, "log10_of_the_hop's_rate_per_s": {"100 °C": {"r²SCAN": -36.3, "PBEsol": -40.3, "RPBE": -34.1, "spread": 6.2}, "400 °C": {"r²SCAN": -14.1, "PBEsol": -16.3, "RPBE": -12.9, "spread": 3.4}}, "in_r²SCAN": {"start's_distance_from_the_void_Å": 0.8, "at_the_start": {"neighbours": {"B": {"count": 7, "shortest_Å": 2.08, "mean_Å": 2.27}, "Ti": {"count": 6, "shortest_Å": 2.73, "mean_Å": 2.87}}, "charge_e": -0.44, "volume_Å³": 14.6, "moment_μB": 0.0, "atoms_near": "B 1.80 0.81 0.66; B -0.33 -1.87 0.99; B -1.35 1.67 0.25; B 2.00 -1.04 -0.32; B -0.39 1.86 -1.28; B -0.46 0.40 -2.29; B 0.85 0.99 2.17; Ti -2.49 -1.10 -0.10; Ti 0.40 -1.73 -2.11; B 1.11 -2.53 0.18; Ti 1.85 1.01 -1.80; B -1.66 -0.77 -2.17; Ti 1.52 -1.23 2.10; B -0.66 1.96 2.00; Ti 0.58 2.83 0.57; Ti -0.96 0.03 3.02; B -2.94 1.19 0.13; B 3.20 -0.03 0.38; B -1.79 -2.04 1.86; B 2.72 2.20 0.06; B -0.45 -2.14 2.81"}, "host_atoms_displaced_over_1_Å_at_the_start": {"B": 1}, "rise_in_the_cell's_pressure_on_insertion_GPa": 2.45, "estimated_change_at_a_relaxed_volume_eV": {"solution_energy": -0.1, "barrier": -0.25}, "at_the_top": {"neighbours": {"B": {"count": 5, "shortest_Å": 1.99, "mean_Å": 2.26}, "Ti": {"count": 5, "shortest_Å": 2.47, "mean_Å": 2.8}}, "charge_e": -0.58, "volume_Å³": 16.5, "moment_μB": 0.0, "atoms_near": "B -0.63 -1.88 0.23; B 0.65 1.50 1.17; B 2.06 0.76 0.74; B -1.59 -1.10 1.39; Ti 0.78 1.71 -1.60; Ti -0.89 -1.26 -2.02; B -1.54 0.93 -1.91; Ti 0.36 -0.67 2.54; B -1.48 2.36 -0.90; B -0.26 1.58 2.59; B 0.07 -2.73 1.41; Ti 2.45 -1.62 1.01; B 1.70 2.63 0.44; B 0.78 -0.22 -3.06; Ti 2.56 -0.61 -1.89; B -2.42 2.20 0.58; B -2.83 -0.15 -1.84; B -0.52 0.73 -3.33; Ti 0.80 -3.33 -0.87; Ti -0.53 3.39 0.90"}, "moving_most_across_the_top": "the guest", "at_the_end": {"neighbours": {"B": {"count": 4, "shortest_Å": 2.04, "mean_Å": 2.13}, "Ti": {"count": 6, "shortest_Å": 2.55, "mean_Å": 2.67}}, "charge_e": -0.94, "volume_Å³": 17.0, "moment_μB": 0.0}, "jump_Å": 2.39, "neighbours_left_behind": 8, "other_atoms_that_moved_over_1_Å": ["B 2.2"], "band": [[0.0, 0.0], [0.1, 0.27], [0.1, 0.73], [0.2, 1.18], [0.2, 1.09], [0.2, 1.1], [0.4, 1.75], [1.3, 3.55], [1.9, 2.82], [2.2, 2.28], [2.4, 2.01]], "other_bands'_tops_eV": ["3.94 (unfinished)", "4.79 (unfinished)", "4.80 (unfinished)", "5.04 (unfinished)"], "proposed_paths_that_gave_no_band": 4, "moved_with_spin": false, "rise_in_the_cell's_pressure_from_start_to_top_GPa": 2.15}}], "run_times": ["a search for paths on the learned potential PET-MAD-S 1.6 (121 atoms): 4,064 s on 16 vCPUs (Intel Xeon).", "r²SCAN relaxations and elastic bands in our DFT code, for a guest in a void, 25 runs (121 atoms): 14 to 77 s each on one H100.", "searches for saddles and their ends with a learned potential, and not DFT, 10 runs (121 atoms): 21 to 96 s each on one shared H100.", "a search for paths on the learned potential PET-MAD-S 1.6, 4 runs (121 atoms): 1,157 to 3,673 s each on 4 vCPUs (AMD EPYC).", "searches for lower electronic states, and single points in r²SCAN, PBEsol and RPBE, in our DFT code, 11 runs (120 to 121 atoms): 22 to 83 s each on one H100.", "r²SCAN relaxation of an element's crystal in our DFT code (1 atoms): 9 s on 8 vCPUs (AMD EPYC).", "PBEsol relaxation of an element's crystal in our DFT code (1 atoms): 9 s on 8 vCPUs (AMD EPYC).", "RPBE relaxation of an element's crystal in our DFT code (1 atoms): 8 s on 8 vCPUs (AMD EPYC).", "searches for lower electronic states, and single points in r²SCAN, PBEsol and RPBE, in our DFT code, 2 runs (120 atoms): 23 to 28 s each on one H200."]}